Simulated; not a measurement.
{"formula": "ZnTa2O6", "space_group": "C2/m", "property": "lattice thermal conductivity", "of": {"temperature_K": 300}, "method": {"name": "harmonic phonons by finite displacements in r²SCAN", "program": "Our DFT code for the forces and phonopy 4.13 for the interpolation, with our own scripts for the force constants and sums", "known_error": "In our tests of r²SCAN, 11 of 136 crystals with a measured structure had an imaginary mode, and in 7 crystals whose lowest mode was at 20i to 73i cm⁻¹, VASP's lay within 9 cm⁻¹ of it."}, "notes": ["The values leave out spin–orbit coupling.", "The remaining notes are on the crystal's structure and ground state.", "In a wide-gap oxide of Ti, V, Nb, Ta, Mo or W, the gap in r²SCAN is typically 0 to 15% below the measured edge of absorption, by our tests."], "caution": "Some of these results are doubtful; see the notes after them.", "values": {"conductivity_W_per_m_K": null}, "structure": {"cell": {"a": 9.814, "b": 3.78, "c": 6.5, "beta": 114.23}, "sites": [["Zn", "2a", 0, 0, 0], ["Ta", "4i", 0.1822, 0, 0.6461], ["O", "4i", 0.012, 0, 0.7088], ["O", "4i", 0.3035, 0, 0.431], ["O", "4i", 0.3444, 0, 0.9103]], "relaxed_in": "r²SCAN", "starting_structure": "a guess, made by putting other elements into a known structure and scaling its cell"}, "ground_state": {"method": "r²SCAN", "program": "our DFT code", "energy_above_hull_meV_per_atom": 78, "magnetic_order": "none"}, "notes_on_the_results": {"notes": ["No conductivity was calculated, since the Boltzmann equation needs every phonon to be real.", "There are imaginary modes at 12 of the 12 wavevectors that were calculated. The lowest calculated mode is 114i cm⁻¹ at Γ. It has 81% of its kinetic energy on Zn and 15% on O, and moves the atoms mostly along b. Zn moves furthest. So the crystal would distort at 0 K, unless zero-point motion prevents it. Heat can make such a structure stable, which harmonic phonons can't show.", "The remaining notes are on the crystal's structure and ground state.", "The crystal lies 78 meV per atom above another structure of this formula, a measured one (COD 2002311) in space group Pbcn."]}, "run_times": {"this_property": ["Our DFT code, r²SCAN single point, 95 runs: from 5 s (9 atoms, 96 k-points) to 64 s (27 atoms, 32 k-points) on 4 vCPUs, summing to 34 min.", "Our DFT code, r²SCAN single point, 49 runs (54 atoms, 16 k-points): 10 to 50 s each on 16 vCPUs, summing to 19 min.", "Our DFT code, r²SCAN DFPT permittivity and Born charges with their ground state (9 atoms, 100 k-points, further k-points of its own for the field's response): 9 s on 16 vCPUs (Intel Xeon).", "phonopy, phonon spectrum and thermal properties from given force constants (9 atoms): 4 s on 4 vCPUs (AMD EPYC).", "phonopy, phonon density of states from given force constants (9 atoms): 3 s on 4 vCPUs (AMD EPYC).", "Together these used 7.5 vCPU-hours."]}}